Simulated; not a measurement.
{"formula": "CaAu2O4", "space_group": "I4_1/a", "property": "point defect", "of": {"defect": "Co on Ca's site"}, "method": {"name": "r²SCAN supercell at one k-point, searched from several starting structures in PBEsol, corrected for its size, and set against HSE06's band edges", "program": "VASP 6.6.1, with our DFT code for the band edges and the permittivity, and pydefect 0.10.1 for the correction", "known_error": "Twenty-nine levels of Ti to Cu, nearly all in tetrahedral semiconductors, were 0.2 eV from measured ones on average, but both in gaps of over 3.5 eV were 0.8 too high; formation energies were 0.5 eV off for Schottky and Frenkel pairs, nearly all in halides, and a like calculation of neutral oxygen vacancies was 0.8 eV off."}, "notes": ["Charges from +3 to −1 were calculated, in a supercell of 70 atoms whose images lie 10.1 Å apart. There, at one mean-value k-point, away from Γ, VASP relaxed 25 defect structures with PBEsol, and then, with r²SCAN, the best at each charge that the defect held. A relaxation stops, often at its first step in the second functional, once it is predicted to gain under 4 meV more in the first or 8 meV in the second, and that gain is counted. One that runs out of steps may have up to 50 meV left. The size correction (after Kumagai and Oba) uses a static permittivity of 9.5 to 11.8 by axis.", "Where Co has a partly filled d or f shell, its levels are less sure, since r²SCAN misplaces such a shell.", "Places off the site weren't searched at a charge of +1, and so small an ion may lie lower at one. Only the nearest neighbours are listed, so longer bonds may be left out. HSE06 often makes so wide a gap too narrow, by a few tenths of an eV or, in the widest, by over 2 eV, so levels may lie further from one edge or both than is given, and one just inside the true gap may be missed. The edges' error also passes into the formation energies of charged states, and of those with a shallow or localised carrier.", "The remaining notes are on the crystal's structure and ground state.", "The measured crystal that matches it was made under high pressure, and may be only metastable at normal pressure.", "In our tests on compounds of Rh, Ir, Pd, Pt or Au with oxygen or a halogen, the gap in r²SCAN was typically 30 to 50% narrower than HSE06's, which may itself be too wide.", "With spin–orbit coupling a gap in r²SCAN is usually too narrow, so it needn't be nearer the real one than the gap without."], "caution": "Some of these results are doubtful; see the notes after them.", "values": {"host_band_gap_eV": 3.35, "stable_charges": [1, 0], "transition_levels": [{"charges": "+1/0", "above_valence_band_eV": 1.07, "below_conduction_band_eV": 2.28}], "formation_energy_with_fermi_level_at_valence_band_top_eV": {"+1": 1.79, "0": 2.86}, "formation_energy_with_fermi_level_in_mid_gap_eV": 2.86, "growth_for_these_energies": {"chemical_potentials_from_elements_at_0_K_eV": {"Co": -2.43, "Ca": -5.7}, "in_equilibrium_with": ["elemental Au", "solid CaO from the Materials Project", "solid Ca₂Co₅O₁₀ (structure by analogy)"]}, "unpaired_electrons": {"+1": 4, "0": 3}, "capture_of_a_carrier": {"charge_before": 1, "captures": "electron", "zero_phonon_line_eV": 2.28, "relaxation_energy_eV": 0.26, "mean_phonon_energy_meV": 45, "huang_rhys_factor": 5.9, "classical_barrier_to_nonradiative_capture_eV": 3.87, "emission_peak_if_radiative_eV": 2.02, "emission_width_at_300_K_eV": 0.31}}, "structure": {"origin_choice": 2, "cell": {"a": 6.012, "c": 10.07}, "sites": [["Ca", "4a", 0, 0.25, 0.125], ["Au", "8d", 0, 0, 0.5], ["O", "16f", 0.1564, 0.0445, 0.3256]], "relaxed_in": "r²SCAN", "starting_structure": "a measured one from the Crystallography Open Database"}, "ground_state": {"method": "r²SCAN", "program": "our DFT code", "energy_above_hull_meV_per_atom": 0, "magnetic_order": "none"}, "notes_on_the_results": {"notes": ["Aligned by the mean electrostatic potential, HSE06's valence-band top lies 0.92 eV below r²SCAN's, and its conduction-band bottom 0.44 eV above r²SCAN's, whose gap is 1.99 eV with the supercell's settings. These values leave out spin–orbit coupling, which narrows the ground state's gap by 0.15 eV. Unless it is said below, a deep level stays put while those edges move, so its depth changes by that edge's shift.", "At a charge of +1, with four unpaired electrons and 76% of the atoms' spin on one Co, it has 6 O at 2.09 to 2.26 Å, where Ca had 8 O at 2.46 to 2.55 Å (of which 2 O are now 2.90 Å away), and lies 0.4 Å off the site. At a charge of 0, with three unpaired electrons and 92% of the atoms' spin on one Co, it has 6 O at 2.12 to 2.48 Å, where Ca had 8 O at 2.46 to 2.55 Å (of which 2 O are now 2.93 to 2.97 Å away), and lies 0.4 Å off the site.", "By these energies the crystal can't form from O₂ at 1000 K and 1 bar (−1.10 eV for O), so the growth that needs the least of that gas is taken, whether or not it is the best.", "At a charge of +1 the defect can capture an electron from the conduction-band bottom, which frees 2.28 eV. The atoms then move, by 2.6 amu^½ Å in mass-weighted distance, and give 0.26 eV to phonons, so the emission peaks at 2.02 eV. Of that relaxation, 0.11 eV is the correction for the cell's size, mostly for the ions' polarisation beyond it. The motion and its forces are only those within the cell. By the forces that set off that motion, the phonons' mean energy is 45 meV, and so the Huang–Rhys factor is 5.9. That makes the band 0.26 eV wide at half its height in the cold, and 0.31 eV at 300 K. The two states' parabolas cross 3.9 eV up, which is the classical barrier to capture without light. Any error in HSE06's gap passes into these energies. Stiff modes rule the phonons' mean energy, so the Huang–Rhys factor is a lower bound. This isn't the light of a transition within Co's own d or f shells, which wasn't calculated. In our tests in GaN, this method's emission peaks were 0.15 to 0.9 eV too low."]}, "run_times": {"this_property": ["Our DFT code, r²SCAN single point (14 atoms, 4×4×4 k-mesh): 8 s on 4 vCPUs (AMD EPYC).", "Our DFT code, HSE06 single point with band energies (14 atoms, 4×4×4 k-mesh, bands at 1 k-point): 33 s on 16 vCPUs (AMD EPYC).", "Our DFT code, r²SCAN single point with band energies (14 atoms, 5×5×5 k-mesh, bands at 4 k-points): 9 s on 4 vCPUs (AMD EPYC).", "Our DFT code, r²SCAN DFPT Γ-point phonons, permittivity and Born charges with their ground state (14 atoms, 75 k-points, further k-points of its own for the field's response): 26 s on 16 vCPUs (AMD EPYC).", "pydefect, finite-size charge corrections, 25 runs: 2 to 3 s each on 4 vCPUs, summing to 54 s.", "Its runs, timed or not, include those on the perfect crystal, and any on an element, but not those behind its hull of competing phases."]}}